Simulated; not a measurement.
{"material": "amorphous Sc₀.₉Sn₀.₁O₁.₅₅ on monolayer WS₂", "family": "amorphous insulators on monolayer channels", "design": {"channel": "WS2", "host": "Sc", "guest": "Sn", "share": 0.1, "nitrogen": 0}, "what": "one periodic stack of amorphous Sc₀.₉Sn₀.₁O₁.₅₅ and monolayer WS₂, with two interfaces", "formula": "Sc42Sn5W12H8O77S24", "method": "A stack is periodic, with one perfect trigonal prismatic sheet of 12 formula units between the two faces of a film of the insulator. The film was melted and quenched alone by the learned potential PET-MAD, with every mass set to 25 u, and four hydrogens on each face, which extra anions balance (two H₂O in an oxide). Restraints kept it within 21 Å, the anions apart, and each hydrogen on an anion near its face. That potential, with D3's dispersion, laid the sheet on the film and set the stack's height. Then r²SCAN+rVV10 relaxed its atoms for up to about eight steps at Γ, and r²SCAN at one other k-point lined up the sheet and the film's middle by the potentials at their atoms. The insulator's edges are medians over 6 cells of the glass alone, which PET-MAD quenched and r²SCAN relaxed. They are from PBE0 with 1/ε∞ of exact exchange, in one snapshot of PET-MAD's zero-point and 300 K vibrations. The sheet is cut from the 2H crystal, as r²SCAN+rVV10 relaxes that. Its edges are the free sheet's in HSE06, each moved as spin–orbit coupling moves r²SCAN's. The code is our DFT code, but for the crystal, the spin–orbit shifts and the glass's ε∞, which are VASP's.", "check_against_measurements": {"summary": "This method failed its check, against 20 barriers for holes by photoemission on MoS₂ and WS₂ of one or more layers. A change of insulator was 1.31 eV off (root mean square), where 0.5 was allowed and predicting no change gives 1.28. The values were 1.0 eV off, and the worst, one each of TiO₂ and ZnO, 2.5 eV. Three changes of channel on silica were 0.95 eV off, against 0.57. Six conduction edges by internal photoemission were from 0.4 eV too low to 1.4 eV too high. These figures are from before hydrogen was tethered to the anions in the melt. The channel's gap, which the barrier for electrons subtracts, is unchecked, as are the density, the permittivity and the bonds.", "properties": {}}, "caveats": ["The barriers rest on the dipoles of the film's faces, which the potential and the assumed amount of hydrogen set, and the standard errors leave that out. The potential feels no long-range field, and nothing keeps a film unpolarised. So a stack's barriers are for the film's middle, between faces whose own can differ by 2 eV. An insulator that is grown on a sheet may meet it quite differently, and its screening of the sheet's gap isn't included.", "A stack has a gap if r²SCAN gives it over 0.3 eV at its one k-point. The others are averaged in, and the mean is unsound if they are the majority.", "By our own rule, a cell is partly crystallised if its cations' strongest Bragg peak is over half a perfect crystal's. Glassy ones have 0.15 to 0.4 of it, and some lie between.", "The hybrid's gaps of these glasses can miss those of real films by about 2 eV either way. Silica's is 9.9 eV against a measured 8.9 (Afanas'ev and Stesmans, 2000).", "The quick quench leaves defects in some films, such as molecules of water, or silicon with under four anions."], "this_stack": {"electron_barrier_ev": 2.164, "hole_barrier_ev": 1.162, "r2scan_gap_at_one_k_point_ev": 0.138}, "mean_of_all_stacks": {"electron_barrier_ev": 2.176, "hole_barrier_ev": 1.15, "percent_with_a_gap": 75.0}, "partly_crystallised": false, "strongest_bragg_peak_of_the_cations": 0.281, "closest_pair_across_without_hydrogen": {"atoms": "S–O", "angstrom": 2.68}, "hydrogens_on_no_anion": 0, "oxygens_with_two_or_more_hydrogens": 1, "quench_ps": 13.8, "structure_from_learned_potential": {"lattice_angstrom": [[10.97, 0.0, 0.0], [-5.485, 9.5, 0.0], [0.0, 0.0, 23.999]], "sites_fractional": [["W", 0.1223, 0.6179, 0.0697], ["S", 0.7884, 0.2842, 0.0043], ["S", 0.789, 0.2852, 0.1351], ["W", 0.2884, 0.9514, 0.0708], ["S", 0.9542, 0.6178, 0.0054], ["S", 0.954, 0.6153, 0.1335], ["W", 0.1212, 0.1176, 0.0701], ["S", 0.7901, 0.7853, 0.0046], ["S", 0.7876, 0.7851, 0.1351], ["W", 0.2884, 0.4519, 0.0695], ["S", 0.9568, 0.1188, 0.0044], ["S", 0.9551, 0.1185, 0.135], ["W", 0.4557, 0.7853, 0.0698], ["S", 0.1219, 0.4522, 0.0047], ["S", 0.1224, 0.4521, 0.1348], ["W", 0.4556, 0.2851, 0.0698], ["S", 0.1194, 0.9481, 0.0071], ["S", 0.1214, 0.9514, 0.1359], ["W", 0.6221, 0.6187, 0.0695], ["S", 0.2882, 0.2843, 0.0051], ["S", 0.2889, 0.2857, 0.1347], ["W", 0.7893, 0.952, 0.0695], ["S", 0.4547, 0.6185, 0.0045], ["S", 0.4551, 0.6186, 0.1346], ["W", 0.6228, 0.1189, 0.0703], ["S", 0.2888, 0.7862, 0.0052], ["S", 0.2886, 0.7847, 0.1354], ["W", 0.787, 0.4498, 0.0695], ["S", 0.4548, 0.1178, 0.0055], ["S", 0.4562, 0.1193, 0.1355], ["W", 0.9535, 0.7836, 0.071], ["S", 0.6211, 0.4512, 0.0043], ["S", 0.6218, 0.4522, 0.1348], ["W", 0.9553, 0.2849, 0.0696], ["S", 0.6223, 0.9529, 0.0048], ["S", 0.6225, 0.9516, 0.1348], ["Sc", 0.5779, 0.1311, 0.6016], ["O", 0.2514, 0.6249, 0.4501], ["O", 0.9114, 0.7715, 0.4855], ["O", 0.722, 0.744, 0.4046], ["O", 0.6517, 0.8354, 0.6838], ["O", 0.3964, 0.4801, 0.386], ["O", 0.2216, 0.6052, 0.6935], ["Sc", 0.8485, 0.2036, 0.3714], ["Sc", 0.8981, 0.1848, 0.8043], ["O", 0.8561, 0.7601, 0.6219], ["Sc", 0.082, 0.3958, 0.7016], ["Sc", 0.8621, 0.7214, 0.7942], ["Sc", 0.0471, 0.145, 0.4461], ["O", 0.313, 0.1407, 0.6992], ["O", 0.5017, 0.8151, 0.4332], ["O", 0.4367, 0.7018, 0.7757], ["O", 0.5752, 0.2691, 0.7689], ["O", 0.3199, 0.2816, 0.5818], ["O", 0.8138, 0.0017, 0.6021], ["Sc", 0.6889, 0.646, 0.4812], ["Sc", 0.0426, 0.5186, 0.4184], ["O", 0.4093, 0.3856, 0.849], ["O", 0.6753, 0.5371, 0.3031], ["Sn", 0.7367, 0.3576, 0.7069], ["Sc", 0.9737, 0.5046, 0.8254], ["O", 0.4957, 0.924, 0.6364], ["Sn", 0.1437, 0.9031, 0.866], ["O", 0.2966, 0.9055, 0.8241], ["Sc", 0.3045, 0.1317, 0.5197], ["O", 0.2673, 0.2656, 0.4608], ["Sc", 0.5489, 0.6465, 0.7225], ["O", 0.9403, 0.8527, 0.7297], ["Sc", 0.9879, 0.4749, 0.5744], ["O", 0.7809, 0.5225, 0.8428], ["O", 0.6556, 0.4711, 0.4195], ["O", 0.1936, 0.3872, 0.8903], ["O", 0.1646, 0.5976, 0.3454], ["O", 0.8302, 0.3618, 0.4122], ["Sc", 0.2927, 0.7509, 0.6338], ["Sc", 0.2742, 0.9877, 0.3966], ["O", 0.4124, 0.937, 0.7351], ["O", 0.695, 0.0031, 0.7936], ["O", 0.6888, 0.1682, 0.6765], ["Sc", 0.6905, 0.9376, 0.2887], ["O", 0.4711, 0.5392, 0.4946], ["O", 0.1077, 0.8997, 0.3471], ["Sc", 0.5789, 0.6109, 0.3503], ["Sc", 0.1138, 0.2418, 0.5973], ["Sc", 0.5728, 0.4408, 0.8011], ["O", 0.1221, 0.9401, 0.5561], ["O", 0.7148, 0.829, 0.5159], ["Sc", 0.8104, 0.1226, 0.5362], ["O", 0.2772, 0.8847, 0.4712], ["Sc", 0.0886, 0.7686, 0.5116], ["O", 0.9483, 0.6313, 0.3735], ["O", 0.1824, 0.5829, 0.8193], ["O", 0.0095, 0.7162, 0.2483], ["Sc", 0.213, 0.2137, 0.8688], ["O", 0.4082, 0.7019, 0.5714], ["O", 0.8032, 0.8099, 0.2711], ["Sn", 0.7648, 0.4584, 0.3517], ["O", 0.6582, 0.6784, 0.7962], ["O", 0.0044, 0.1147, 0.528], ["O", 0.8239, 0.1246, 0.4549], ["O", 0.5947, 0.335, 0.643], ["O", 0.1731, 0.8262, 0.6701], ["O", 0.427, 0.1703, 0.3643], ["O", 0.2302, 0.0716, 0.9136], ["Sc", 0.3828, 0.0844, 0.7695], ["O", 0.2161, 0.329, 0.6723], ["O", 0.5286, 0.7422, 0.3164], ["O", 0.5949, 0.9923, 0.5385], ["O", 0.2099, 0.0931, 0.801], ["O", 0.5296, 0.5549, 0.635], ["O", 0.9059, 0.3741, 0.7496], ["O", 0.3436, 0.8849, 0.3427], ["Sn", 0.5933, 0.8187, 0.8395], ["O", 0.9099, 0.0065, 0.3908], ["Sc", 0.9514, 0.8489, 0.4015], ["O", 0.0032, 0.3345, 0.6231], ["O", 0.9452, 0.8467, 0.8581], ["Sc", 0.9185, 0.9048, 0.5556], ["Sc", 0.7144, 0.5449, 0.6159], ["Sc", 0.1153, 0.7382, 0.3153], ["O", 0.0669, 0.0581, 0.6428], ["Sc", 0.2971, 0.4868, 0.8155], ["Sc", 0.5402, 0.0862, 0.3192], ["Sc", 0.3681, 0.7234, 0.3673], ["O", 0.9899, 0.1058, 0.856], ["O", 0.1888, 0.4199, 0.5378], ["Sc", 0.1379, 0.1585, 0.7323], ["Sc", 0.7256, 0.3745, 0.4871], ["O", 0.4978, 0.2315, 0.4819], ["Sc", 0.4004, 0.8109, 0.4993], ["O", 0.1499, 0.6833, 0.5724], ["O", 0.1403, 0.3239, 0.7766], ["O", 0.9637, 0.5386, 0.4949], ["Sn", 0.2732, 0.4541, 0.4559], ["O", 0.7493, 0.5494, 0.7243], ["Sc", 0.7081, 0.9196, 0.4311], ["Sc", 0.3893, 0.5057, 0.5688], ["O", 0.0736, 0.3401, 0.4167], ["Sc", 0.4487, 0.3189, 0.4176], ["Sc", 0.8698, 0.9452, 0.6777], ["Sc", 0.9692, 0.7046, 0.6879], ["Sc", 0.6091, 0.8508, 0.5952], ["O", 0.7257, 0.2789, 0.3161], ["Sc", 0.2503, 0.7429, 0.7654], ["O", 0.4423, 0.4431, 0.741], ["O", 0.9248, 0.3279, 0.8598], ["Sc", 0.216, 0.0033, 0.6339], ["O", 0.1301, 0.0089, 0.4443], ["O", 0.0262, 0.679, 0.7682], ["O", 0.0761, 0.6977, 0.893], ["O", 0.9361, 0.1178, 0.7253], ["O", 0.3841, 0.0722, 0.584], ["Sc", 0.602, 0.9828, 0.7154], ["Sc", 0.4126, 0.3388, 0.6656], ["O", 0.8844, 0.1384, 0.2925], ["O", 0.7025, 0.512, 0.5359], ["O", 0.5784, 0.0038, 0.2554], ["O", 0.7717, 0.2818, 0.5514], ["O", 0.663, 0.0227, 0.362], ["O", 0.8855, 0.5147, 0.6401], ["H", 0.8857, 0.1989, 0.263], ["H", 0.9009, 0.8421, 0.2618], ["H", 0.9591, 0.6402, 0.2226], ["H", 0.7628, 0.7058, 0.2743], ["H", 0.7803, 0.5392, 0.8823], ["H", 0.1586, 0.6876, 0.8952], ["H", 0.0955, 0.3678, 0.8877], ["H", 0.9572, 0.0038, 0.8568]]}, "structure_after_r2scan": {"lattice_angstrom": [[10.97, 0.0, 0.0], [-5.485, 9.5, 0.0], [0.0, 0.0, 23.999]], "sites_fractional": [["W", 0.0581, 0.5537, 0.0693], ["S", 0.7238, 0.219, 0.004], ["S", 0.7239, 0.2198, 0.1349], ["W", 0.223, 0.8866, 0.0696], ["S", 0.8905, 0.5526, 0.004], ["S", 0.8896, 0.552, 0.1336], ["W", 0.0575, 0.0537, 0.0691], ["S", 0.724, 0.7201, 0.0037], ["S", 0.7236, 0.7196, 0.1344], ["W", 0.2234, 0.3878, 0.0699], ["S", 0.8904, 0.0534, 0.0038], ["S", 0.8902, 0.0527, 0.1346], ["W", 0.3913, 0.7192, 0.0694], ["S", 0.0572, 0.3866, 0.0043], ["S", 0.0564, 0.3867, 0.1351], ["W", 0.3902, 0.2187, 0.0694], ["S", 0.0571, 0.8867, 0.0043], ["S", 0.0566, 0.8868, 0.1348], ["W", 0.5577, 0.5534, 0.069], ["S", 0.2242, 0.2222, 0.0053], ["S", 0.2237, 0.2198, 0.1348], ["W", 0.7231, 0.8864, 0.069], ["S", 0.3903, 0.5528, 0.0041], ["S", 0.3917, 0.5536, 0.135], ["W", 0.5579, 0.0532, 0.0698], ["S", 0.2251, 0.7202, 0.0046], ["S", 0.2244, 0.7201, 0.1348], ["W", 0.7227, 0.3853, 0.069], ["S", 0.3906, 0.0526, 0.0047], ["S", 0.3906, 0.0529, 0.1351], ["W", 0.8905, 0.7196, 0.0692], ["S", 0.5565, 0.3857, 0.0037], ["S", 0.5571, 0.3864, 0.1344], ["W", 0.8904, 0.2195, 0.0694], ["S", 0.5568, 0.8863, 0.0041], ["S", 0.5575, 0.8859, 0.1348], ["Sc", 0.5954, 0.1501, 0.6013], ["O", 0.2721, 0.6436, 0.4507], ["O", 0.9301, 0.7917, 0.485], ["O", 0.7427, 0.7631, 0.4036], ["O", 0.6668, 0.8498, 0.685], ["O", 0.4203, 0.5028, 0.3862], ["O", 0.2359, 0.6234, 0.6939], ["Sc", 0.8704, 0.2233, 0.3712], ["Sc", 0.921, 0.2064, 0.8066], ["O", 0.8726, 0.7766, 0.6218], ["Sc", 0.0954, 0.4135, 0.7018], ["Sc", 0.8804, 0.7374, 0.7942], ["Sc", 0.0672, 0.1645, 0.446], ["O", 0.3276, 0.1579, 0.7008], ["O", 0.5218, 0.8372, 0.4328], ["O", 0.455, 0.7148, 0.7777], ["O", 0.5892, 0.2858, 0.7691], ["O", 0.3358, 0.2991, 0.5835], ["O", 0.8295, 0.0186, 0.6023], ["Sc", 0.7078, 0.6651, 0.4801], ["Sc", 0.0643, 0.5381, 0.4183], ["O", 0.4223, 0.3971, 0.8503], ["O", 0.7065, 0.5636, 0.3014], ["Sn", 0.7498, 0.3771, 0.7073], ["Sc", 0.9882, 0.5214, 0.826], ["O", 0.5134, 0.9429, 0.6377], ["Sn", 0.1518, 0.9151, 0.8673], ["O", 0.3036, 0.9185, 0.8245], ["Sc", 0.322, 0.1501, 0.5191], ["O", 0.2874, 0.2858, 0.4612], ["Sc", 0.586, 0.6567, 0.7195], ["O", 0.9524, 0.8683, 0.7297], ["Sc", 0.0009, 0.4915, 0.575], ["O", 0.7952, 0.5377, 0.8424], ["O", 0.6754, 0.4897, 0.4181], ["O", 0.2134, 0.4079, 0.8903], ["O", 0.186, 0.6172, 0.346], ["O", 0.8518, 0.3815, 0.4115], ["Sc", 0.3087, 0.7682, 0.6338], ["Sc", 0.2931, 0.0043, 0.3954], ["O", 0.4341, 0.9551, 0.7393], ["O", 0.7158, 0.0161, 0.7954], ["O", 0.7051, 0.1884, 0.6769], ["Sc", 0.7139, 0.959, 0.2885], ["O", 0.4908, 0.5597, 0.4957], ["O", 0.1261, 0.917, 0.345], ["Sc", 0.6024, 0.6299, 0.3482], ["Sc", 0.1303, 0.2602, 0.5973], ["Sc", 0.586, 0.453, 0.8039], ["O", 0.1396, 0.9588, 0.5563], ["O", 0.7324, 0.8482, 0.5155], ["Sc", 0.8263, 0.1385, 0.5356], ["O", 0.293, 0.8999, 0.4709], ["Sc", 0.1057, 0.7861, 0.5117], ["O", 0.9699, 0.6513, 0.3728], ["O", 0.1971, 0.5973, 0.8174], ["O", 0.0385, 0.712, 0.2432], ["Sc", 0.2259, 0.2274, 0.8716], ["O", 0.4236, 0.7199, 0.5722], ["O", 0.8333, 0.8399, 0.2694], ["Sn", 0.7876, 0.4783, 0.3508], ["O", 0.6756, 0.6967, 0.8015], ["O", 0.0219, 0.1321, 0.5283], ["O", 0.8433, 0.143, 0.4545], ["O", 0.6088, 0.3527, 0.6438], ["O", 0.1938, 0.8483, 0.6725], ["O", 0.4473, 0.1883, 0.3644], ["O", 0.2343, 0.0776, 0.9169], ["Sc", 0.3953, 0.0999, 0.7704], ["O", 0.2293, 0.3451, 0.674], ["O", 0.5533, 0.7639, 0.3164], ["O", 0.6112, 0.0091, 0.5391], ["O", 0.223, 0.1104, 0.8032], ["O", 0.5468, 0.5711, 0.6359], ["O", 0.9179, 0.3924, 0.7505], ["O", 0.3649, 0.9035, 0.3419], ["Sn", 0.6119, 0.8306, 0.8326], ["O", 0.931, 0.027, 0.3896], ["Sc", 0.9722, 0.8689, 0.4004], ["O", 0.0199, 0.3537, 0.6234], ["O", 0.9544, 0.8608, 0.8588], ["Sc", 0.9353, 0.9219, 0.5546], ["Sc", 0.7293, 0.5612, 0.6146], ["Sc", 0.1364, 0.7545, 0.3138], ["O", 0.0832, 0.0767, 0.6443], ["Sc", 0.3127, 0.5002, 0.8135], ["Sc", 0.5603, 0.1049, 0.3186], ["Sc", 0.3904, 0.7418, 0.3668], ["O", 0.0044, 0.1236, 0.8606], ["O", 0.2069, 0.4376, 0.5378], ["Sc", 0.1506, 0.1731, 0.733], ["Sc", 0.7464, 0.3935, 0.4858], ["O", 0.5162, 0.2509, 0.4818], ["Sc", 0.4201, 0.8303, 0.4986], ["O", 0.1592, 0.6996, 0.5753], ["O", 0.1482, 0.3356, 0.7779], ["O", 0.9819, 0.5569, 0.4949], ["Sn", 0.2944, 0.4738, 0.4557], ["O", 0.7497, 0.5709, 0.7253], ["Sc", 0.7276, 0.9385, 0.4293], ["Sc", 0.405, 0.5237, 0.569], ["O", 0.0949, 0.3594, 0.4164], ["Sc", 0.4686, 0.3377, 0.4171], ["Sc", 0.8852, 0.9637, 0.6771], ["Sc", 0.9882, 0.727, 0.6864], ["Sc", 0.6252, 0.8677, 0.5953], ["O", 0.7469, 0.2981, 0.3157], ["Sc", 0.2631, 0.7597, 0.7649], ["O", 0.4546, 0.4619, 0.7434], ["O", 0.9386, 0.346, 0.8615], ["Sc", 0.2337, 0.0233, 0.6337], ["O", 0.1514, 0.0287, 0.4436], ["O", 0.0382, 0.6938, 0.7674], ["O", 0.0832, 0.707, 0.8924], ["O", 0.9465, 0.1318, 0.7269], ["O", 0.4019, 0.0917, 0.5842], ["Sc", 0.6189, 0.0017, 0.7137], ["Sc", 0.4249, 0.3543, 0.6665], ["O", 0.9067, 0.1603, 0.2921], ["O", 0.7229, 0.531, 0.535], ["O", 0.6034, 0.0258, 0.2544], ["O", 0.7895, 0.3001, 0.5512], ["O", 0.6841, 0.0423, 0.3612], ["O", 0.8969, 0.5302, 0.6436], ["H", 0.899, 0.2198, 0.2642], ["H", 0.9351, 0.8842, 0.2683], ["H", 0.9743, 0.6316, 0.2215], ["H", 0.7998, 0.7371, 0.2721], ["H", 0.8012, 0.561, 0.8815], ["H", 0.1677, 0.6994, 0.8929], ["H", 0.1166, 0.3911, 0.8885], ["H", 0.9713, 0.0215, 0.8598]]}, "definitions": "The barrier for holes is the channel's valence edge less the insulator's, and that for electrons is the insulator's conduction edge less the channel's. By our own rule, the glass's valence edge passes over one filled level for every 20 anions, which in oxides usually puts it 0.2 to 0.7 eV under the highest, and with nitrogen can put it further. Its conduction edge passes over up to as many empty levels that are spread over fewer than ten atoms.", "run_times": ["r²SCAN and HSE06 on the channel in our DFT code, 2 runs (3 to 12 atoms): 22 to 28 s each on 16 vCPUs (AMD EPYC, Intel Xeon).", "melt, quench and vibrations of the glass with PET-MAD, 6 runs (107 atoms): 2,195 to 3,935 s each on 4 vCPUs (AMD EPYC).", "r²SCAN relaxation of the glass in our DFT code, 6 runs (107 atoms): 68 to 383 s each on 16 vCPUs (AMD EPYC).", "levels of the glass in our DFT code, once with HSE06 and twice with dielectric-dependent PBE0, 6 runs (107 atoms): 268 to 546 s each on 16 vCPUs (AMD EPYC, Intel Xeon).", "melt and quench of the film with PET-MAD, 16 runs (132 atoms): 838 to 2,862 s each on 4 vCPUs (AMD EPYC, Intel Xeon).", "relaxation of the sheet on the film with PET-MAD and D3, 16 runs (168 atoms): 431 to 943 s each on 4 vCPUs (AMD EPYC).", "r²SCAN+rVV10 relaxation of the stack in our DFT code, 16 runs (168 atoms): 78 to 245 s each on 16 vCPUs (AMD EPYC, Intel Xeon)."]}